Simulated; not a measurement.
{"formula": "SiC", "space_group": "F-43m", "property": "point defect", "of": {"defect": "As on C's site"}, "method": {"name": "HSE06 supercell at one k-point, with the atoms relaxed from where r²SCAN left them after a search in PBEsol, and corrected for its size, with r²SCAN's changes of energy in a larger supercell of 144 atoms", "program": "VASP 6.6.1, with our DFT code for the band gap and the permittivities, and pydefect 0.10.1 for the correction", "known_error": "This sort of defect wasn't checked systematically, but donors' levels deeper than 0.1 eV were 0.3 eV from measured ones on average, and anion vacancies' 0.5 eV; those tests had no larger supercell and no relaxation in the hybrid. This method failed a later check on impurities of many sorts, though it would have passed without the cases in Ge. It missed 11 of 52 measured levels, and we allowed at most a fifth. With each missed one put at a band edge, it was off by 17% of the gap on average, and a guess of mid-gap by 24%. That leaves out 54 more, which it hadn't settled or hadn't been run for. Of the 33 in hosts other than Ge it missed 2, and was off by 9%, against that guess's 24%."}, "notes": ["Charges from +1 to −1 were calculated, in a supercell of 72 atoms whose images lie 9.7 Å apart. There, at one mean-value k-point, away from Γ, VASP relaxed nine defect structures with PBEsol, and then, with r²SCAN, the best at each charge that the defect held. A relaxation stops, often at its first step in the second functional, once it is predicted to gain under 4 meV more in the first or 8 meV in the second, and that gain is counted. One that runs out of steps may have up to 50 meV left. The size correction (after Kumagai and Oba) uses a static permittivity of 9.8.", "Only the nearest neighbours are listed, so longer bonds may be left out.", "A shallow level's depth isn't the hybrid's own, since the model takes its mass and permittivity from the study in r²SCAN.", "The remaining notes are on the crystal's structure and ground state.", "The gap in r²SCAN is typically 20 to 30% too narrow, by our tests."], "caution": "Some of these results are doubtful; see the notes after them.", "values": {"host_band_gap_eV": 2.23, "stable_charges": [1, 0], "further_charges_may_be_stable": true, "transition_levels": [{"charges": "+1/0", "above_valence_band_eV": 2.19, "below_conduction_band_eV": 0.04, "kind": "shallow donor"}]}, "measured": ["Measured on SiC (4H, P63mc): defect level below the conduction band 127 meV (for As, donor, cubic site).", "Measured on SiC (4H, P63mc): defect level below the conduction band 66.8 meV (for As, donor, hexagonal site).", "Measured on SiC (4H, P63mc): defect level below the conduction band 127 meV, or 0.127 eV (for As, donor, cubic site)."], "structure": {"cell": {"a": 4.356}, "sites": [["Si", "4a", 0, 0, 0], ["C", "4c", 0.25, 0.25, 0.25]], "relaxed_in": "r²SCAN", "starting_structure": "a measured one from the Crystallography Open Database"}, "ground_state": {"method": "r²SCAN", "program": "our DFT code", "energy_above_hull_meV_per_atom": 0, "magnetic_order": "none"}, "notes_on_the_results": {"notes": ["VASP then relaxed the perfect cell and two of the defect's structures in HSE06, on the same lattice. The perfect cell's atoms hardly moved. The valence-band top is the perfect cell's highest level, moved by r²SCAN's step from its k-point to the true top, and the gap of 2.2 eV is HSE06's by our DFT code.", "With r²SCAN, VASP also relaxed the states that are stable or nearly so in a larger supercell, of 144 atoms whose images lie 12.7 Å apart, and corrected them likewise. That changed their energies by −0.07 eV at +1. HSE06 wasn't run in that cell, and its energies at those charges are given the same changes.", "As the Fermi level rises through the gap, the defect's charge goes from +1 to 0. (+1/0) is shallow: no deeper state of its electron was found, and a hydrogen-like model with a calculated band mass of 0.29 free-electron masses binds it by roughly 0.042 eV. No negative state was found to be stable in the gap.", "Counting from the valence-band top, the study from r²SCAN's energies, in the same gap, has (+1/0) shallow, about 0.042 eV from the conduction-band bottom by a hydrogen-like model.", "At a charge of +1, it has 4 Si at 2.19 Å, where C had 4 Si at 1.89 Å.", "In HSE06 some of the charge is in a band at a charge of 0, so that state is left out.", "The defect's own relaxation in HSE06 gained 0.02 eV at +1.", "At a charge of −1 the extra electrons spread widely from each of the search's usual starting structures that settled in PBEsol, whose conduction band lies too low. So three distorted starting structures were relaxed again at a k-point where that band lies 0.87 eV higher. None gave a settled structure with those electrons localised in the gap. A DX centre isn't ruled out.", "These further numbers aren't settled. A state at a charge of 0 isn't counted, since some of the charge is in a band. If it is counted, then by HSE06's own states, at +1 and 0, (+1/0) lies 0.23 eV inside the conduction band. The energy of so spread an electron depends on the cell. At its one k-point, the perfect crystal's lowest empty level lies 0.76 eV above the conduction-band bottom, and the electron gains up to 0.18 eV by exchange with itself.", "The functionals r²SCAN and HSE06 agree that this defect can turn positive (a donor level), and that it is stable at a charge of +1 and 0. A level counts here however deep it is, and needn't dope the crystal. Further charges may be stable in each. The one level that can be compared is (+1/0): r²SCAN and HSE06 make it shallow by the same hydrogen-like model, and differ by under 1% of the gap. These results aren't independent: the hybrid starts from r²SCAN's structures and spins and tries no other charge, and r²SCAN takes HSE06's band edges. The defect wasn't calculated in DD-RSH-CAM.", "Across a series of dopants on C's site in this crystal, r²SCAN, HSE06 and DD-RSH-CAM only partly agree on the trend of the levels that all three give as values. Among 7 dopants, 14 pairs of those levels have the same charges and lie at least 5% of the gap apart in some functional, and all three put 10 of these pairs in the same order. That leaves out any level that one of them doesn't settle, on which they may agree less. On whether a dopant can turn positive, negative, both or neither anywhere in the gap, they agree for 7 of the 7 whose stable charges all three give."]}, "run_times": {"this_property": ["Our DFT code, r²SCAN single point (2 atoms, 432 k-points): 3 s on 4 vCPUs (AMD EPYC).", "Our DFT code, HSE06 single point with band energies (2 atoms, 432 k-points, bands at 1 k-point): 4 s on 16 vCPUs (AMD EPYC).", "Our DFT code, r²SCAN single point with band energies (2 atoms, 10×10×10 k-mesh, bands at 4 k-points): 3 s on 4 vCPUs (AMD EPYC).", "Our DFT code, r²SCAN DFPT Γ-point phonons, permittivity and Born charges with their ground state (2 atoms, 432 k-points, further k-points of its own for the field's response): 5 s on 4 vCPUs (AMD EPYC).", "pydefect, finite-size charge corrections, 10 runs: 2 to 3 s each on 4 vCPUs (AMD EPYC), summing to 27 s.", "Its runs, timed or not, include those on the perfect crystal, and the semilocal search for the defect's structures."]}}